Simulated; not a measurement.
{"formula": "SrCo4Sb12", "space_group": "Im-3", "property": "electric field gradients and quadrupole couplings", "method": {"name": "r²SCAN", "program": "dft", "known_error": "In our tests on 74 crystals, none a known magnet or with a U, 83 quadrupole couplings lay typically 10% from the measured ones, but small ones can be far off, and in four salts with nearly degenerate d orbitals Fe's Mössbauer splittings were mostly 1.6 to 3 times too large."}, "notes": ["The gradients are for atoms at rest. Vzz is the tensor's principal value of largest size. A coupling is the size of eQVzz/h, for the isotope's tabulated quadrupole moment Q (Stone, IAEA, INDC(NDS)-0833, 2021).", "Spin–orbit coupling is left out, which can move the gradients at and beside Sb. In our tests it moved some heavy elements' by next to nothing, and Bi's in Bi₂Se₃ by over half.", "The gradients are those of the magnetic state, whose order, uneven filling of the orbitals or slight distortion can give a site a gradient or an asymmetry that the structure's symmetry forbids. Where it makes a site's atoms differ, the largest is given. An NQR line leaves out the hyperfine field of that order, which would split it.", "The remaining notes are on the crystal's structure and ground state.", "r²SCAN puts the magnetic metals Cr, Fe and Co too low in energy beside many of their compounds, so one that has been made can seem unstable, most of all where that element is among its competing phases.", "r²SCAN can give a metal moments that are too large, or that the real one lacks, and can choose the wrong order."], "caution": "Some of these results are doubtful; see the notes after them.", "values": {"sites": {"Sr": {"Vzz_1e21_V_per_m2": 0.0}, "Co": {"Vzz_1e21_V_per_m2": -0.96, "asymmetry": 0.0, "isotope": "59Co", "quadrupole_coupling_size_MHz": 9.74, "highest_NQR_line_MHz": 2.09}, "Sb": {"Vzz_1e21_V_per_m2": -14.7, "asymmetry": 0.47, "Vzz_axis": "along ⟨100⟩", "isotope": "121Sb", "quadrupole_coupling_size_MHz": 192, "highest_NQR_line_MHz": 55.5}}}, "structure": {"cell": {"a": 9.179}, "sites": [["Sr", "2a", 0, 0, 0], ["Co", "8c", 0.25, 0.25, 0.25], ["Sb", "24g", 0, 0.1612, 0.338]], "relaxed_in": "r²SCAN", "starting_structure": "a calculated one from the Alexandria database"}, "ground_state": {"method": "r²SCAN", "program": "dft", "energy_above_hull_meV_per_atom": 44, "magnetic_order": "ferromagnetic"}, "notes_on_the_results": {"notes": ["By Löwdin's projections, Sb's p orbital along the axis of Vzz holds 1.20 electrons, and the two across it 1.06 each on average. These counts move charge from anions to cations, so they compare only between sites with like neighbours, and to about 0.03 electron. In our tests an imbalance of under 0.2 electron followed the gradient poorly.", "At Co, a coarser mesh of k-points may change the gradient by up to a quarter, or by 0.04 × 10²¹ V/m² where it is small."]}, "run_times": {"this_property": ["r²SCAN single point with electric field gradients, 2 runs (17 atoms, spin-polarised): 81 s (256 k-points) and 2.2 min (8×8×8 k-mesh) on 16 vCPUs (Intel Xeon).", "r²SCAN single point (17 atoms, 256 k-points, spin-polarised): 54 s on 16 vCPUs (Intel Xeon).", "Together these used 72 vCPU-minutes."]}}